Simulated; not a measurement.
{"formula": "ScGaAl2O6", "space_group": "C2/c", "property": "refractive index and optical absorption", "method": {"name": "r²SCAN by independent particles, moved to HSE06's gap, without excitons, local fields, phonons or spin–orbit coupling", "program": "dft", "known_error": "In our tests on 54 crystals with direct gaps over 1.2 eV, it missed the refractive index measured below the gap by 3% on average, while Abbe numbers were about a quarter too high, and absorption near the edge was often only half the measured."}, "notes": ["The remaining notes are on the crystal's structure and ground state.", "The gap in r²SCAN is typically 20 to 30% too narrow, by our tests."], "values": {"refractive_index_at_long_wavelengths": 1.8, "electronic_permittivity": 3.25, "refractive_index_at_589_nm": 1.83, "refractive_index_at_589_nm_by_polarisation": {"perpendicular to the bc plane": 1.79, "along b": 1.84, "along c": 1.84}, "birefringence_at_long_wavelengths": 0.046, "birefringence_at_589_nm": 0.048, "abbe_number": 52, "onset_of_direct_absorption_at_1_per_μm_eV": 5.93, "onset_above_band_gap_eV": 0.29, "onset_of_direct_absorption_at_10_per_μm_eV": 6.66, "direct_absorption_at_589_nm_per_μm": 0, "efficiency_of_an_ideal_solar_cell_0.5_μm_thick_by_direct_absorption_percent": 0.0}, "structure": {"cell": {"a": 9.406, "b": 8.906, "c": 5.142, "beta": 99.63}, "sites": [["Sc", "4e", 0, 0.0984, 0.25], ["Ga", "4e", 0, 0.7178, 0.25], ["Al", "8f", 0.19, 0.4106, 0.2968], ["O", "8f", 0.1105, 0.2637, 0.0979], ["O", "8f", 0.1184, 0.0947, 0.6336], ["O", "8f", 0.1367, 0.4226, 0.6148]], "relaxed_in": "r²SCAN", "starting_structure": "a calculated one from the Alexandria database"}, "ground_state": {"method": "r²SCAN", "program": "dft", "energy_above_hull_meV_per_atom": 64, "magnetic_order": "none"}, "notes_on_the_results": {"notes": ["Every transition is moved up by 1.09 eV, which makes the least direct gap 5.79 eV, as in HSE06. The band gap in HSE06 is 5.64 eV, and without phonons nothing is absorbed between the two.", "The transition across r²SCAN's least direct gap, at Γ, is allowed: its Kane energy 2|p|²/m is 1.27 eV, as a mean over polarisations.", "Some polarisation reaches 1 per μm at 5.81 eV, and at 6.29 eV all of them do, a spread of 0.48 eV. The first polarisation lies at 16° from a and the last at 34° from c, 82° apart.", "Up to 13 eV, the mean ε₂, smoothed, has peaks of 2.6 at 7.4 eV and 4.7 at 10.0 eV.", "The onsets share the error of HSE06's gap. In our tests on crystals other than halides to which it gave 4 to 6 eV, HSE06 missed 14 measured band gaps by 0.4 eV on average, nearly always too narrow, and 28 edges of absorption by as much, either way."]}, "run_times": {"this_property": ["HSE06 single point with band energies (20 atoms, 36 k-points, bands at 6 k-points): 28 s on 16 vCPUs (AMD EPYC).", "r²SCAN single point with independent-particle optics, 2 runs (20 atoms, 90 k-points): 21 s (1 k-point for the optics, 44 empty bands) and 12 min (61 empty bands) on 4 vCPUs (AMD EPYC).", "Together these used 58 vCPU-minutes."]}}